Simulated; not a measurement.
{"formula": "Ag2HgSnF8", "space_group": "P2/m", "property": "spin–orbit splittings at the band edges", "method": {"name": "r²SCAN with spin–orbit coupling", "program": "dft", "known_error": "In our tests on 11 semiconductors with no atom heavier than tellurium, r²SCAN's split-off energies were typically 5% under the measured ones (in Carrier and Wei, arXiv:cond-mat/0403409), while its gaps are usually too narrow, and its spin splittings have had only one test against measurement (Sakano et al., arXiv:1205.3005)."}, "notes": ["The bands, and so the gap, were made self-consistent with spin–orbit coupling, with no atom moved.", "The crystal has an inversion, which with time reversal keeps every level twofold, so no band's spins are split.", "The remaining notes are on the crystal's structure and ground state.", "r²SCAN puts Cu's and Ag's filled d levels too high, so such a compound's gap is typically 1 to 2 eV too narrow, and can close."], "values": {"r²SCAN_gap_without_the_coupling_eV": 1.16, "r²SCAN_gap_with_the_coupling_eV": 1.12, "valence_top_at": "Γ", "conduction_bottom_at": "Γ", "valence_spin_splitting_meV": 0, "valence_spin_splitting_coefficient_α_eV_Å": 0, "conduction_spin_splitting_meV": 0, "conduction_spin_splitting_coefficient_α_eV_Å": 0}, "structure": {"cell": {"a": 4.941, "b": 7.449, "c": 5.289, "beta": 93.52}, "sites": [["Ag", "2i", 0, 0.2542, 0], ["Hg", "1g", 0.5, 0, 0.5], ["Sn", "1h", 0.5, 0.5, 0.5], ["F", "2m", 0.1767, 0, 0.2449], ["F", "2n", 0.1667, 0.5, 0.2753], ["F", "4o", 0.3588, 0.3043, 0.7103]], "relaxed_in": "r²SCAN", "starting_structure": "a calculated one from the Alexandria database"}, "ground_state": {"method": "r²SCAN", "program": "dft", "energy_above_hull_meV_per_atom": 23, "magnetic_order": "none"}, "notes_on_the_results": {"notes": ["Without the coupling, neither edge is a threefold level that lies clear of the other bands, so no split-off energy is given."]}, "run_times": {"this_property": ["r²SCAN+SOC single point with band energies (12 atoms, 48 k-points, with a search for the band edges over many further k-points): 8 s on 16 vCPUs (AMD EPYC)."]}}